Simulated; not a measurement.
{"formula": "Pu2TcAu", "space_group": "P4/mmm", "property": "electric field gradients and quadrupole couplings", "method": {"name": "r²SCAN", "program": "dft", "known_error": "These runs use the DFT code's usual PAW data, as the ground state did."}, "notes": ["The gradients are for atoms at rest. Vzz is the tensor's principal value of largest size. A coupling is the size of eQVzz/h, for the isotope's tabulated quadrupole moment Q (Stone, IAEA, INDC(NDS)-0833, 2021).", "Spin–orbit coupling is left out, which can move the gradients at and beside Pu and Au. In our tests it moved some heavy elements' by next to nothing, and Bi's in Bi₂Se₃ by over half.", "The gradients are those of the magnetic state, whose order, uneven filling of the orbitals or slight distortion can give a site a gradient or an asymmetry that the structure's symmetry forbids. Where it makes a site's atoms differ, the largest is given. An NQR line leaves out the hyperfine field of that order, which would split it.", "The remaining notes are on the crystal's structure and ground state.", "A partly filled 5f shell has several states in r²SCAN, and a calculation can end in one that is up to 0.1 eV per atom above the lowest, with another gap and another ranking of the magnetic orders. In our tests, r²SCAN's volumes for metals with moments on plutonium ran from 6% too small to 10% too large.", "The ground state's moments on plutonium are the spins alone, without the orbital moments that spin–orbit coupling brings. The real moments on plutonium, and their order, may be quite different, and in many such metals they vanish.", "DFT can miss strong correlation in the 5f bands of plutonium, so the real states at the Fermi level may be quite different.", "r²SCAN can give a metal moments that are too large, or that the real one lacks, and can choose the wrong order."], "caution": "Some of these results are doubtful; see the notes after them.", "structure": {"cell": {"a": 3.247, "c": 8.146}, "sites": [["Pu", "2g", 0, 0, 0.2273], ["Tc", "1c", 0.5, 0.5, 0], ["Au", "1d", 0.5, 0.5, 0.5]], "relaxed_in": "r²SCAN", "starting_structure": "a calculated one from the Alexandria database"}, "values": {"sites": {"Pu": {"Vzz_1e21_V_per_m2": null}, "Tc": {"Vzz_1e21_V_per_m2": 8.61, "asymmetry": 0.0, "isotope": "99Tc", "quadrupole_coupling_size_MHz": 26.9, "highest_NQR_line_MHz": 4.48}, "Au": {"Vzz_1e21_V_per_m2": 1.92, "asymmetry": 0.0, "Vzz_axis": "along c", "isotope": "197Au", "quadrupole_coupling_size_MHz": 25.4, "highest_NQR_line_MHz": 12.7}}}, "ground_state": {"method": "r²SCAN", "program": "dft", "energy_above_hull_meV_per_atom": 39, "magnetic_order": "ferrimagnetic"}, "notes_on_the_results": {"notes": ["In 10²¹ V/m², Vzz comes out as −20.9 (asymmetry 0.00) at Pu. That isn't given as a value, since the f shell may be partly filled, and this calculation can't be relied on for which of its orbitals are filled.", "By Löwdin's projections in the DFT code, Au's d orbitals hold 9.60 electrons, and dxy + dx²−y² − (dxz + dyz)/2 − dz² is +0.05, with z along the axis of Vzz. These counts move charge from anions to cations, so they compare only between sites with like neighbours, and to about 0.03 electron. A positive imbalance makes Vzz more positive, but uneven p orbitals, which aren't counted, often outweigh it.", "The gradient at Au is less sure than the known error says. Those of linear gold(I) were 11 to 38% too small, and those of square-planar gold(III) up to 1.9 mm/s off, most of all where the measured one is near zero.", "At Tc, a coarser mesh of k-points may change the gradient by up to a quarter, or by 0.04 × 10²¹ V/m² where it is small.", "The remaining notes are on the crystal's structure and ground state.", "Spin–orbit coupling takes the ground state's density of states at the Fermi level from 1.27 to 1.65 per eV per atom. So large a change may come from a sharp peak, and is then unreliable."]}, "run_times": {"this_property": ["r²SCAN single point with electric field gradients (4 atoms, 11,520 k-points, spin-polarised): 2.1 min on 16 vCPUs (Intel Xeon).", "r²SCAN single point with electric field gradients on a coarser k-mesh as a check (4 atoms, 4,536 k-points, spin-polarised): 2.2 min on 4 vCPUs (Intel Xeon).", "r²SCAN single point (4 atoms, 2,400 k-points, spin-polarised): 1.8 min on 4 vCPUs (Intel Xeon).", "Together these used 49 vCPU-minutes."]}}